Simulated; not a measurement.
{"formula": "Ta6NiAl2", "space_group": "P-62m", "property": "plasma frequency and Fermi velocity", "method": {"name": "r²SCAN", "program": "The DFT code and BoltzTraP2 26.3.1", "known_error": "In our tests on 28 metals, its plasma frequencies missed the measured ones by 13% in the median and were mostly too high, most of all in the magnets Fe and FeSn, at 1.7 and 2.6 times the measured."}, "notes": ["BoltzTraP2 interpolated the bands from 120 irreducible k-points. The sums over the Fermi surface are at 300 K, without spin–orbit coupling. The plasma frequency is Drude's, unscreened. All electrons are taken to have one mean free path λ, which isn't calculated. Correlations that make electrons heavier are left out."], "values": {"plasma_frequency_eV": 3.15, "rms_fermi_velocity_1e5_m_per_s": 3.46, "resistivity_times_mean_free_path_1e-16_ohm_m2": 18.8, "lowest_plasma_frequency_eV": 1.55, "highest_plasma_frequency_eV": 5.0, "resistivity_times_mean_free_path_along_best_axis_1e-16_ohm_m2": 7.74, "resistivity_times_mean_free_path_along_worst_axis_1e-16_ohm_m2": 65.8}, "structure": {"cell": {"a": 7.151, "c": 3.395}, "sites": [["Ta", "3f", 0.4041, 0, 0], ["Ta", "3g", 0.7479, 0, 0.5], ["Ni", "1a", 0, 0, 0], ["Al", "2d", "1/3", "2/3", 0.5]], "relaxed_in": "r²SCAN", "starting_structure": "a calculated one from the Alexandria database"}, "ground_state": {"method": "r²SCAN", "program": "dft", "energy_above_hull_meV_per_atom": 75, "magnetic_order": "none"}, "notes_on_the_results": {"notes": ["The plasma frequency is 1.55 eV in the ab plane and 5.00 along c, with a root mean square of 3.15. On their own k-mesh, these sums have 0.53 states per eV and atom at the Fermi level.", "The resistivity times λ is 65.8 × 10⁻¹⁶ Ω m² in the ab plane and 7.74 along c, with a harmonic mean of 18.8."]}, "run_times": {"this_property": ["r²SCAN single point with band energies, 2 runs (9 atoms, 432 k-points): 19 s (bands at 64 k-points) and 26 s (bands at 120 k-points) on 4 vCPUs (AMD EPYC).", "r²SCAN single point with band energies (9 atoms, 432 k-points, bands at 320 k-points): 14 s on 16 vCPUs (AMD EPYC).", "BoltzTraP2, band interpolation and Boltzmann transport, 2 runs (9 atoms, 9 bands): 4 s (64 irreducible k-points) and 4 s (120 irreducible k-points) on 4 vCPUs (Intel Xeon).", "Together these used 7.3 vCPU-minutes."]}}